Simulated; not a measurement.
{"formula": "In2Se3", "space_group": "Cc", "property": "point defect", "of": {"defect": "O on Se's site", "site": ["Se", "4a", 0.138, 0.2669, 0.8956]}, "method": {"name": "HSE06 supercell at one k-point, with the atoms held where r²SCAN+rVV10 left them after a search in PBEsol, and corrected for its size", "program": "VASP 6.6.1, with our DFT code for the band gap and the permittivities, and pydefect 0.10.1 for the correction"}, "notes": ["Charges from +2 to −2 were calculated, in a supercell of 50 atoms whose images lie 11.6 Å apart. There, at one mean-value k-point, away from Γ, VASP relaxed 20 defect structures with PBEsol, and then, with r²SCAN+rVV10, the best at each charge that the defect held. A relaxation stops, often at its first step in the second functional, once it is predicted to gain under 4 meV more in the first or 8 meV in the second, and that gain is counted. One that runs out of steps may have up to 50 meV left. The size correction (after Kumagai and Oba) uses a static permittivity of 9.7 to 13.5 by axis. Of three sites it is on the one that is lowest at a charge of 0, by 0.03 and 0.23 eV in PBEsol. Its other charges were started only there, and on another site its levels may differ.", "VASP then ran HSE06 on one of the defect's structures and on the perfect cell, with the atoms held. Those are the states that were stable in r²SCAN or might become so, and the hybrid hasn't tested any other charge. The valence-band top is the perfect cell's highest level, moved by r²SCAN's step from its k-point to the true top, and the gap of 1.5 eV is HSE06's by our DFT code.", "An electron that might trap itself beside it wasn't sought. Only the nearest neighbours are listed, so longer bonds may be left out."], "caution": "The crystal's structure or ground state is in some doubt; see the notes after the results.", "values": {"host_band_gap_eV": 1.48, "stable_charges": [0], "transition_levels": []}, "structure": {"cell": {"a": 7.093, "b": 12.275, "c": 7.077, "beta": 109.23}, "sites": [["In", "4a", 0, 0.0847, 0], ["In", "4a", 0.0281, 0.2558, 0.5036], ["Se", "4a", 0.1249, 0.4243, 0.3517], ["Se", "4a", 0.138, 0.2669, 0.8956], ["Se", "4a", 0.1781, 0.0801, 0.3912]], "relaxed_in": "r²SCAN+rVV10", "starting_structure": "a calculated one from the Alexandria database"}, "ground_state": {"method": "r²SCAN+rVV10", "program": "our DFT code", "energy_above_hull_meV_per_atom": 9, "magnetic_order": "none"}, "repeats": [{"of": "the study of a defect in HSE06", "report": ["Our DFT code repeated one HSE06 run for each charge that counts, on the structure that was picked from VASP's runs, with its own PAW files. Counting from the valence-band top, it has no level in the gap. VASP's values are in brackets. The gap, the step from the supercell's k-point to the true valence-band top and the permittivity weren't repeated. Our DFT code's orbitals weren't examined, so VASP's runs decide which states count.", "VASP finds no donor level, and the states that our DFT code repeated give none. VASP finds no acceptor level, and the states that our DFT code repeated give none."], "run_times": {"this_calculation": ["Our DFT code, HSE06 single point, 2 runs (50 atoms, 1 k-point): 1.8 to 2.9 min each on 16 vCPUs (Intel Xeon).", "Our DFT code, r²SCAN+rVV10 single point with band energies (10 atoms, 4×4×4 k-mesh, bands at 26 k-points): 40 s on 4 vCPUs (Intel Xeon).", "Together these used 78 vCPU-minutes."]}}], "notes_on_the_results": {"notes": ["The defect is neutral at every Fermi level, with no level found in the gap. No positive state was found to be stable in the gap. No negative state was found to be stable in the gap.", "Counting from the valence-band top, the study from r²SCAN+rVV10's energies, in the same gap, has no level in the gap.", "At a charge of 0, it has 3 In at 2.15 Å, where Se had 3 In at 2.63 Å, and lies 0.8 Å off the site.", "The remaining notes are on the crystal's structure and ground state.", "The crystal lies 9 meV per atom above another structure of this formula, one built by analogy with a form of In₂S₃, in space group I4_1/amd.", "At its size, the gap in r²SCAN+rVV10 is typically 20 to 40% too narrow, by our tests, and can be under half the real one."], "on_the_method": {"known_error": "This sort of defect wasn't checked systematically, but donors' levels deeper than 0.1 eV were 0.3 eV from measured ones on average, and anion vacancies' 0.5 eV."}}, "run_times": {"this_property": ["Our DFT code, r²SCAN single point, 2 runs (10 atoms): 14 s (36 k-points) and 36 s (135 k-points) on 4 vCPUs (AMD EPYC).", "Our DFT code, r²SCAN single point with band energies, 2 runs (10 atoms, 36 k-points): 15 s (bands at 5 k-points) and 38 s (bands at 64 k-points) on 4 vCPUs (AMD EPYC).", "Our DFT code, HSE06 single point (10 atoms, 4×4×4 k-mesh): 2.8 min on 16 vCPUs (AMD EPYC).", "Our DFT code, r²SCAN single point with band energies (10 atoms, 4×4×4 k-mesh, bands at 4 k-points): 24 s on 4 vCPUs (AMD EPYC).", "Our DFT code, r²SCAN DFPT Γ-point phonons, permittivity and Born charges with their ground state (10 atoms, 100 k-points, further k-points of its own for the field's response): 2.2 min on 16 vCPUs (AMD EPYC).", "pydefect, finite-size charge corrections, 19 runs: 1 to 4 s each on 4 vCPUs (AMD EPYC), summing to 40 s.", "Its runs, timed or not, include those on the perfect crystal, and the semilocal search for the defect's structures."]}}